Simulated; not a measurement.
{"formula": "Hf3Fe2Au", "space_group": "P4/mmm", "property": "relaxed structure and formation energy", "method": {"name": "r²SCAN", "program": "our DFT code", "known_error": "On magnetic metals in our tests, it missed measured formation enthalpies by 0.08 eV per atom and volumes by 2% on average. Its competing phases and elements may have used any of our builds. Put on one zero, their energies agreed within 0.13 meV per atom in nine of ten, but about one magnetic run in fifty ended in another state."}, "notes": ["A learned potential took the relaxation's first steps, and DFT finished it. No distortion of lower symmetry was looked for, except any that an order of spins or orbitals brings, so the crystal may be unstable against one.", "The values with spin–orbit coupling rest on a further run, with no atom moved and the spins started along c. All the others leave it out. In our tests on six compounds, our DFT code and VASP differed by 0.01 eV per atom on average in the coupling's effect on the formation energy.", "The hull is built from a list of measured and predicted phases of these elements, in the same method. Most of those were relaxed by a learned potential and then loosely by DFT, which in a few left the potential's cell as it was.", "In our tests the cohesive energies of 22 transition metals missed by 0.4 eV per atom on average, and a compound carries its elements' errors in proportion.", "The states at the Fermi level are averaged over about 0.1 eV.", "A label such as Hf1 counts that element's sites, in the structure's order.", "The formation energy is relative to hcp Hf, ferromagnetic bcc Fe and fcc Au.", "Our list of phases has no other structure of this formula, so none was compared.", "r²SCAN puts the magnetic metals Cr, Fe and Co too low in energy beside many of their compounds, so one that has been made can seem unstable, most of all where that element is among its competing phases. In our tests, the formation energies of CoSb, Co₂P, Zr₂Co, HfCo₂, FeGe, FeSi and Cr₃Si lay about 0.1 to 0.2 eV per atom above measured ones, but those of Pt's alloys with Cr or Fe (CrPt₃, FePt, FePt₃ and Fe₃Pt) lay about as far below.", "r²SCAN can give a metal moments that are too large, or that the real one lacks, and can choose the wrong order."], "values": {"formation_energy_eV_per_atom": -0.268, "energy_above_hull_meV_per_atom": 91, "cohesive_energy_eV_per_atom": 5.57, "band_gap_eV": 0.0, "states_at_fermi_level_per_eV_per_atom": 0.56, "unenhanced_sommerfeld_coefficient_mJ_per_K2_per_mol_of_atoms": 1.31, "density_g_per_cm3": 13.7, "volume_Å3_per_atom": 17.06, "magnetic_order": "antiferromagnetic", "kind_of_order_is_decided_in_this_method": true, "net_moment_μB_per_formula_unit": 0.0, "formation_energy_with_spin_orbit_eV_per_atom": -0.286, "band_gap_with_spin_orbit_eV": 0.0, "states_at_fermi_level_with_spin_orbit_per_eV_per_atom": 0.57, "dimensions_of_bonding": 3, "is_polar": false, "nearest_neighbours_Å": {"Hf–Fe": 2.7, "Hf–Au": 2.96}, "neighbours": {"Hf1": "8 Fe at 2.78 Å and 6 Hf (2 at 3.10 and 4 at 3.20 Å)", "Hf2": "4 Fe at 2.70 Å, 4 Au at 2.96 Å and 5 Hf (1 at 3.10 and 4 at 3.20 Å)", "Fe": "8 Hf (4 at 2.70 and 4 at 2.78 Å) and 5 Fe (4 at 3.20 and 1 at 3.25 Å)", "Au": "8 Hf at 2.96 Å and 4 Au at 3.20 Å"}, "shortest_distances_of_other_pairs_Å": {"Fe–Au": 3.38}, "lowest_mixture_of_other_formulas": [{"formula": "Hf2Au", "space_group": "I4/mmm", "share_of_atoms": 0.5, "formation_energy_eV_per_atom": -0.461, "structure_is_from": "the Materials Project"}, {"formula": "HfFe2", "space_group": "Fd-3m", "share_of_atoms": 0.5, "formation_energy_eV_per_atom": -0.256, "structure_is_from": "the Materials Project"}], "energy_above_that_mixture_meV_per_atom": 91}, "structure": {"cell": {"a": 3.197, "c": 10.014}, "sites": [["Hf", "1a", 0, 0, 0], ["Hf", "2g", 0, 0, 0.3098], ["Fe", "2h", 0.5, 0.5, 0.1622], ["Au", "1d", 0.5, 0.5, 0.5]], "relaxed_in": "r²SCAN", "before_relaxation": {"source": "a calculated one from the Alexandria database", "space_group": "P4/mmm", "cell": {"a": 3.128, "c": 10.366}, "sites": [["Hf", "1a", 0, 0, 0], ["Hf", "2g", 0, 0, 0.3038], ["Fe", "2h", 0.5, 0.5, 0.1541], ["Au", "1d", 0.5, 0.5, 0.5]]}}, "run_times": {"relaxation_and_ground_state": ["The learned potential PET-OMat, first guess at the structure, which DFT may not use (6 atoms): 9 s on 4 vCPUs (AMD EPYC).", "Our DFT code, r²SCAN single point, 4 runs (6 atoms, spin-polarised): from 17 s (100 k-points) to 43 s (392 k-points, light settings) on 4 vCPUs (AMD EPYC), summing to 1.9 min.", "Our DFT code, r²SCAN relaxation, 4 runs (spin-polarised): from 15 s (6 atoms, 392 k-points, 7 steps) to 60 s (12 atoms, 484 k-points, 4 steps) on 16 vCPUs (AMD EPYC), summing to 2.0 min.", "Our DFT code, r²SCAN relaxation (6 atoms, 384 k-points, 7 steps): 17 s on 4 vCPUs (AMD EPYC).", "Our DFT code, r²SCAN single point, 18 runs: from 8 s (6 atoms, 432 k-points, light settings) to 36 s (12 atoms, 243 k-points, spin-polarised, light settings) on 4 vCPUs (AMD EPYC), summing to 6.5 min.", "Our DFT code, r²SCAN single point, 5 runs (12 atoms, spin-polarised): from 14 s (256 k-points, light settings) to 45 s (484 k-points) on 16 vCPUs (AMD EPYC), summing to 1.8 min.", "Our DFT code, r²SCAN single point with band energies (12 atoms, 484 k-points, bands at 126 k-points, spin-polarised): 54 s on 16 vCPUs (AMD EPYC).", "Our DFT code, r²SCAN single point with density of states (12 atoms, 98 k-points, 784-point k-mesh for the density of states, spin-polarised): 19 s on 16 vCPUs (AMD EPYC).", "Our DFT code, r²SCAN+SOC single point with density of states (12 atoms, 98 k-points, 784-point k-mesh for the density of states): 67 s on 16 vCPUs (AMD EPYC).", "Together these used 2.2 vCPU-hours."]}}